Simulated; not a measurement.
{"formula": "Ag3VTe4", "space_group": "Pmn2_1", "property": "spin–orbit splittings at the band edges", "method": {"name": "r²SCAN with spin–orbit coupling", "program": "dft", "known_error": "In our tests on 11 semiconductors with no atom heavier than tellurium, r²SCAN's split-off energies were typically 5% under the measured ones (in Carrier and Wei, arXiv:cond-mat/0403409), while its gaps are usually too narrow, and its spin splittings have had only one test against measurement (Sakano et al., arXiv:1205.3005)."}, "notes": ["The bands, and so the gap, were made self-consistent with spin–orbit coupling, with no atom moved.", "Coordinates of k are in the reciprocal axes of the conventional cell.", "The remaining notes are on the crystal's structure and ground state.", "r²SCAN+rVV10 puts Cu's and Ag's filled d levels too high, so such a compound's gap is typically 0.6 to 1.1 eV too narrow, and can close."], "caution": "Some of these results are doubtful; see the notes after them.", "values": {"r²SCAN_gap_without_the_coupling_eV": 0.21, "r²SCAN_gap_with_the_coupling_eV": 0.2, "valence_top_at": "near k = (0.04, 0.5, 0)", "conduction_bottom_at": "zone-boundary point k = (0.5, 0.5, 0.5)", "valence_spin_splitting_meV": 37, "valence_spin_splitting_coefficient_α_eV_Å": 0.62, "conduction_spin_splitting_meV": 0, "conduction_spin_splitting_coefficient_α_eV_Å": "under 0.05"}, "structure": {"cell": {"a": 8.618, "b": 7.554, "c": 7.394}, "sites": [["Ag", "2a", 0, 0.153, 0], ["Ag", "4b", 0.2493, 0.3245, 0.494], ["V", "2a", 0, 0.8243, 0.5118], ["Te", "2a", 0, 0.1346, 0.6284], ["Te", "2a", 0, 0.8262, 0.175], ["Te", "4b", 0.2395, 0.6685, 0.6235]], "relaxed_in": "r²SCAN+rVV10", "starting_structure": "a calculated one from the Alexandria database"}, "ground_state": {"method": "r²SCAN+rVV10", "program": "dft", "energy_above_hull_meV_per_atom": 161, "magnetic_order": "none"}, "notes_on_the_results": {"notes": ["r²SCAN's gap with the coupling, 0.20 eV, is well under HSE06's with spin–orbit coupling, 0.57, which can make the spin splittings many times too large.", "Without the coupling, neither edge is a threefold level that lies clear of the other bands, so no split-off energy is given.", "Spins at the valence edge: the band's two branches lie 37 meV apart. The edge lies 0.030 Å⁻¹ from the zone-boundary point k = (0, 0.5, 0), where time reversal makes them meet, and 9.3 meV higher than the band there. Near that point they part by 2αk, with a linear coefficient α of 0.62 eV Å across [0 0 1] and next to nothing along it. The spins circle round the point at right angles to k, in Rashba's pattern. Their component along any one axis makes up at most 53% of their squared length, with each direction of k weighted by its splitting squared. Rashba's pattern makes up 100% of the spins' squared length, with the same weights.", "Spins at the conduction edge: the band's two branches lie within 1 meV of each other. Near the zone-boundary point k = (0.5, 0.5, 0.5) they have no splitting that is linear in k, or one with a coefficient under 0.05 eV Å.", "The remaining notes are on the crystal's structure and ground state.", "Another structure of this formula, one built by analogy with a form of Cu₃VTe₄, in space group P-43m, lies 56 meV per atom below the crystal."]}, "run_times": {"this_property": ["r²SCAN single point, 2 runs (16 atoms): 23 s (3×3×3 k-mesh) and 53 s (96 k-points) on 4 vCPUs (Intel Xeon).", "r²SCAN single point with band energies, 2 runs (16 atoms, 54 k-points): 18 s (bands at 75 k-points) and 23 s (bands at 29 k-points) on 16 vCPUs.", "r²SCAN+SOC single point with band energies (16 atoms, 36 k-points, with a search for the band edges over many further k-points): 3.1 min on 16 vCPUs (Intel Xeon).", "Together these used 66 vCPU-minutes."]}}